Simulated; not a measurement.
{"formula": "Cu2ZnGeTe4", "space_group": "I-4", "property": "lattice thermal conductivity", "of": {"temperature_K": 600}, "method": {"name": "the phonons' Boltzmann equation with three-phonon, four-phonon and isotope scattering but none by electrons, and wave-like tunnelling between branches, on forces from r²SCAN+rVV10", "program": "The DFT code, phono3py 4.13 and FourPhonon 1.3, with our own scripts for the force constants", "known_error": "In our tests near 300 K, some in PBEsol, crystals that were too anharmonic for this method or had imaginary modes came out at 0.3 to 4 times the measured value."}, "notes": ["The crystal is taken as perfectly ordered, and any mixing of its elements on one kind of site, as in a solid solution, would usually lower the conductivity, and greatly if their masses differ widely.", "The supercells' electrons are smeared by 0.2 eV, which weakens any anomaly that comes from the Fermi surface.", "Wavevectors q are in the reciprocal axes of the conventional cell.", "The values leave out spin–orbit coupling.", "The remaining notes are on the crystal's structure and ground state.", "r²SCAN+rVV10 puts Cu's and Ag's filled d levels too high, so such a compound's gap is typically 0.6 to 1.1 eV too narrow, and can close."], "caution": "Some of these results are doubtful; see the notes after them.", "structure": {"cell": {"a": 5.992, "c": 11.922}, "sites": [["Cu", "2a", 0, 0, 0], ["Cu", "2c", 0, 0.5, 0.25], ["Zn", "2b", 0, 0, 0.5], ["Ge", "2d", 0, 0.5, 0.75], ["Te", "8g", 0.239, 0.2491, 0.1236]], "relaxed_in": "r²SCAN+rVV10", "starting_structure": "a calculated one from the Materials Project"}, "values": {"conductivity_W_per_m_K": null}, "ground_state": {"method": "r²SCAN+rVV10", "program": "dft", "energy_above_hull_meV_per_atom": 11, "magnetic_order": "none"}, "notes_on_the_results": {"notes": ["The conductivity isn't settled, since in displacements as large as thermal motion's at 600 K the cubic forces are 30.2% of the harmonic ones, and we trust force constants of the lattice at rest only up to 30%. Its phonons' widths are on average 3.3% of their frequencies. The fitted force constants give no imaginary phonon.", "The solution itself came to 4.52 W/(m K), as a mean over directions. That and the figures below may be far off, and count as no values. In our tests, crystals that were too anharmonic mostly came out at 0.4 to 0.9 times their measured conductivities, but CuI at 4 times. The force constants were fitted to the forces in 178 randomly displaced supercells, without the long-range forces of Born charges, which need a gap.", "By direction, the solution came to 4.59 W/(m K) in the plane of a and b, and 4.39 along c.", "In r²SCAN+rVV10 the crystal has no gap, or one of under 0.1 eV. Heat that electrons carry, which is most of a good metal's, is left out, and so is their scattering of phonons. In our test, InAs, InSb and black phosphorus, whose calculated gaps are under 0.1 eV, came within 13% of their measured conductivities. Cu, TiC and θ-TaN came within 15% of the lattice's part in published calculations that have that scattering, but W was 4 times as high. Al was about 2 to 3.5 times as high as published even without it. TiN, HfN, TaC and NbC, which were checked for their high values, were 4 to 9 times as high as published lattice parts.", "The heat capacity is 1.53 MJ/(m³ K). In displacements as large as classical thermal motion's, the cubic forces are 30% of the harmonic ones. The strongest bonds set that figure, which says little of a loosely held atom. Over all the modes, most of which carry little heat, the phonons' widths are on average 3.3% of their frequencies, and would be 1.4% without four-phonon scattering. Four-phonon collisions make 26% of the scattering of those that carry the heat.", "Half of the heat is carried by phonons below 32 cm⁻¹, and nine tenths below 74, in a spectrum that reaches 222 and whose widest gap runs from 194 to 208. Half is carried by free paths of over 70 nm, in modes that hold 0.79% of the heat capacity. Half is carried by phonons that are faster than 2.1 km/s, and half by those that live longer than 35 ps. These medians follow whichever modes still carry the heat, so more scattering can raise them.", "By frequency, 25% of the heat is carried below 20 cm⁻¹, and from there, in steps of 10 cm⁻¹, the shares are 20, 19, 12, 5, 5, 4, 3 and 2%, with 3% above 100. By branch, counted from the lowest at each wavevector, the first 6 carry 30, 26, 23, 2, 2 and 3%, and the other 18 together 14%.", "These are the 8 modes with the largest shares of the heat on this mesh of 1,210 wavevectors, each with its number of equivalent wavevectors, its frequency, speed and lifetime, and their joint share: branch 3 at q = (1/11, 0, 0), ×4, 18 cm⁻¹, 3.6 km/s, 140 ps, 4.8%; branch 3 at q = (1/11, 0, 1/5), ×8, 30 cm⁻¹, 3.8 km/s, 56 ps, 3.9%; branch 1 at q = (1/11, 0, 0), ×4, 12 cm⁻¹, 2.4 km/s, 250 ps, 3.6%; branch 3 at q = (0, 0, 1/5), ×2, 20 cm⁻¹, 3.6 km/s, 180 ps, 3.4%; branch 2 at q = (1/11, 0, 0), ×4, 13 cm⁻¹, 2.3 km/s, 230 ps, 3.2%; branch 1 at q = (1/11, 0, 1/5), ×8, 12 cm⁻¹, 1.6 km/s, 240 ps, 3.0%; branch 3 at q = (1/11, 1/11, 1/5), ×8, 37 cm⁻¹, 4.0 km/s, 36 ps, 2.4%; branch 2 at q = (1/11, 0, 1/5), ×8, 18 cm⁻¹, 2.3 km/s, 88 ps, 2.3%. The modes nearest Γ also stand for the longer waves that the mesh misses, so their shares, and those of the lowest frequencies, depend on the mesh. The four-phonon rates are sampled at random, so the lifetime and share of a mode that is scattered mostly that way can be far off.", "It would be 40% higher without four-phonon scattering, 1% higher with one isotope of each element, and 1% lower by relaxation times, which treat every collision as resisting the flow. Tunnelling between modes gives 3% of it, or 0.14 W/(m K), which is left out of the shares of the heat above. Tunnelling isn't calculated again for any figure in grains, with one isotope or without four-phonon scattering. Our own correction for the longest sound waves, which phono3py's mesh samples poorly, gives 13% of the conductivity. In grains of 100 nm, whose walls scatter every phonon, it is 2.51 W/(m K), or 56% as much.", "A separate calculation of its harmonic spectrum, by frozen waves, found no imaginary mode at its own wavevectors."]}, "run_times": {"this_property": ["Drawing of randomly displaced supercells: 2 s on 4 vCPUs (AMD EPYC).", "r²SCAN+rVV10 single point, 182 runs: from 25 s (24 atoms, 36 k-points) to 3.4 min (40 atoms, 60 k-points) on 16 vCPUs, summing to 3.3 h.", "phono3py and FourPhonon, phonon Boltzmann transport with three-phonon scattering and randomly sampled four-phonon processes, after a fit of force constants to given forces (8 atoms, 1,210 three-phonon q-points): 4.0 min on 16 vCPUs (AMD EPYC).", "Together these used 54 vCPU-hours."]}}